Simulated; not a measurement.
{"formula": "MgO", "space_group": "Fm-3m", "property": "point defect", "of": {"defect": "interstitial Fe"}, "method": {"name": "r²SCAN supercell at one k-point, searched from several starting structures in PBEsol, corrected for its size, and set against HSE06's band edges, with the energies of the states that are stable or nearly so from a larger supercell of 160 atoms", "program": "VASP 6.6.1, with our DFT code for the band edges and the permittivity, and pydefect 0.10.1 for the correction", "known_error": "Twenty-nine levels of Ti to Cu, nearly all in tetrahedral semiconductors, were 0.2 eV from measured ones on average, but both in gaps of over 3.5 eV were 0.8 too high; formation energies were 0.5 eV off for Schottky and Frenkel pairs, nearly all in halides, and a like calculation of neutral oxygen vacancies was 0.8 eV off; those tests had no larger supercell."}, "notes": ["The remaining notes are on the crystal's structure and ground state.", "The gap in r²SCAN is typically 20 to 30% too narrow, by our tests."], "caution": "Some of these results are doubtful; see the notes after them.", "values": {"host_band_gap_eV": 6.54, "stable_charges": [3, 2, 1, 0], "further_charges_may_be_stable": true, "transition_levels": [{"charges": "+3/+2", "above_valence_band_eV": 1.36, "below_conduction_band_eV": 5.18}, {"charges": "+2/+1", "above_valence_band_eV": 3.47, "below_conduction_band_eV": 3.07}, {"charges": "+1/0", "above_valence_band_eV": 5.32, "below_conduction_band_eV": 1.23}], "formation_energy_with_fermi_level_at_valence_band_top_eV": {"+3": 0.37, "+2": 1.74, "+1": 5.21, "0": 10.52}, "formation_energy_with_fermi_level_in_mid_gap_eV": 8.28, "growth_for_these_energies": {"favours_the_defect": "most", "chemical_potentials_from_elements_at_0_K_eV": {"Fe": 0.0}, "in_equilibrium_with": ["elemental Fe"]}, "unpaired_electrons": {"+3": 5, "+2": 4, "+1": 3, "0": 2}, "capture_of_a_carrier": {"charge_before": 1, "captures": "hole", "zero_phonon_line_eV": 3.47, "relaxation_energy_eV": 1.54, "mean_phonon_energy_meV": 61, "huang_rhys_factor": 25.2, "classical_barrier_to_nonradiative_capture_eV": 0.61, "emission_peak_if_radiative_eV": 1.93, "emission_width_at_300_K_eV": 0.79}}, "structure": {"cell": {"a": 4.204}, "sites": [["Mg", "4a", 0, 0, 0], ["O", "4b", 0.5, 0.5, 0.5]], "relaxed_in": "r²SCAN", "starting_structure": "a measured one from the Crystallography Open Database"}, "ground_state": {"method": "r²SCAN", "program": "our DFT code", "energy_above_hull_meV_per_atom": 0, "magnetic_order": "none"}, "notes_on_the_results": {"notes": ["Charges from +4 to 0 were calculated, in a supercell of 78 atoms whose images lie 9.9 Å apart. There, at one mean-value k-point, away from Γ, VASP relaxed 24 defect structures with PBEsol, and then, with r²SCAN, the best at each charge that the defect held. A relaxation stops, often at its first step in the second functional, once it is predicted to gain under 4 meV more in the first or 8 meV in the second, and that gain is counted. One that runs out of steps may have up to 50 meV left. The size correction (after Kumagai and Oba) uses a static permittivity of 9.8.", "Aligned by the mean electrostatic potential, HSE06's valence-band top lies 0.84 eV below r²SCAN's, and its conduction-band bottom 0.04 eV above r²SCAN's, whose gap is 5.66 eV with the supercell's settings. Unless it is said below, a deep level stays put while those edges move, so its depth changes by that edge's shift.", "With r²SCAN, VASP also relaxed the states that are stable or nearly so in a larger supercell, of 160 atoms whose images lie 12.6 Å apart, and corrected them likewise. That changed their energies by −0.14 eV at +3, −0.14 eV at +2, −0.12 eV at +1 and −0.08 eV at 0. The results include those changes, while the structures, the relaxation that follows a capture and any other state's energy are the first cell's. Counting from the valence-band top, the first cell alone gave (+3/+2) at 1.36 eV; (+2/+1) at 3.45 eV; (+1/0) at 5.27 eV. A still larger cell might move the formation energy by up to as much again, either way.", "At a charge of +2, with four unpaired electrons and 86% of the atoms' spin on one Fe, it has 4 O at 1.79 to 2.11 Å and 2 Mg at 2.18 Å. At a charge of +1, with three unpaired electrons and 92% of the atoms' spin on one Fe, it has 3 O at 1.79 to 2.00 Å and 1 Mg at 2.12 Å, and one Mg atom has moved 0.8 Å away from it. At a charge of +3, with five unpaired electrons and 78% of the atoms' spin on one Fe, it has 4 O at 1.82 Å. At a charge of 0, with two unpaired electrons and 94% of the atoms' spin on one Fe, it has 1 O at 1.74 Å.", "At a charge of +1 the defect can capture a hole from the valence-band top, which frees 3.47 eV. The atoms then move, by 4.2 amu^½ Å in mass-weighted distance, and give 1.54 eV to phonons, so the emission peaks at 1.93 eV. Of that relaxation, 0.49 eV is the correction for the cell's size, mostly for the ions' polarisation beyond it. The motion and its forces are only those within the cell. By the forces that set off that motion, the phonons' mean energy is 61 meV, and so the Huang–Rhys factor is 25. That makes the band 0.72 eV wide at half its height in the cold, and 0.79 eV at 300 K. The two states' parabolas cross 0.61 eV up, which is the classical barrier to capture without light. Any error in HSE06's gap passes into these energies. Stiff modes rule the phonons' mean energy, so the Huang–Rhys factor is a lower bound. This isn't the light of a transition within Fe's own d or f shells, which wasn't calculated. The hole is taken from its band's edge, though by this method it first traps itself in this crystal, by 0.33 eV, which would lower the zero-phonon line by as much. In our tests in GaN, this method's emission peaks were 0.15 to 0.9 eV too low.", "Where Fe has a partly filled d or f shell, its levels are less sure, since r²SCAN misplaces such a shell. No run was made at a negative charge, since the search stops where PBEsol shows no level of the defect's own for more electrons, so such a state isn't ruled out.", "With the Fermi level at the valence-band top, the formation energy is 1.94 eV at a charge of +4. By these runs that charge is never stable, and in a larger cell the defect may not keep it.", "The size correction reaches 2.7 eV in the first supercell, so the energy at a charge of +3 is less sure. Only its likeliest places were calculated, so a lower one may have been missed. Only the nearest neighbours are listed, so longer bonds may be left out. HSE06 often makes so wide a gap too narrow, by a few tenths of an eV or, in the widest, by over 2 eV, so levels may lie further from one edge or both than is given, and one just inside the true gap may be missed. The edges' error also passes into the formation energies of charged states, and of those with a shallow or localised carrier.", "The functionals r²SCAN, HSE06 and DD-RSH-CAM agree that this defect can turn positive (a donor level), but not on its charges: in r²SCAN and HSE06 it is stable at a charge of +3, +2, +1 and 0; in DD-RSH-CAM at +4, +3, +2, +1 and 0. A level counts here however deep it is, and needn't dope the crystal. Further charges may be stable in each. Of the levels that can be compared, (+3/+2) differs most: r²SCAN, HSE06 and DD-RSH-CAM put it 21%, 16% and 30% of the way up their gaps, and differ by 14% of the gap. These results aren't independent: each hybrid starts from r²SCAN's structures and spins and tries no other charge, and r²SCAN takes HSE06's band edges.", "Across a series of dopants between the atoms in this crystal, r²SCAN, HSE06 and DD-RSH-CAM mostly agree on the trend of the levels that all three give as values. Among 10 dopants, 93 pairs of those levels have the same charges and lie at least 5% of the gap apart in some functional, and all three put 79 of these pairs in the same order. That leaves out any level that one of them doesn't settle, on which they may agree less. On whether a dopant can turn positive, negative, both or neither anywhere in the gap, they agree for 8 of the 9 whose stable charges all three give.", "The remaining notes are on the crystal's structure and ground state.", "Learned potentials relaxed some other structures of this formula and put them higher, and DFT didn't calculate them, so one may still be lower."]}, "run_times": {"this_property": ["Our DFT code, r²SCAN single point (2 atoms, 8×8×8 k-mesh): 4 s on 4 vCPUs (Intel Xeon).", "Our DFT code, HSE06 single point (2 atoms, 7×7×7 k-mesh): 2 s on 16 vCPUs (Intel Xeon).", "Our DFT code, r²SCAN single point with band energies (2 atoms, 10×10×10 k-mesh, bands at 4 k-points): 6 s on 4 vCPUs (Intel Xeon).", "Our DFT code, r²SCAN DFPT Γ-point phonons, permittivity and Born charges with their ground state (2 atoms, 8×8×8 k-mesh, further k-points of its own for the field's response): 7 s on 4 vCPUs (Intel Xeon).", "pydefect, finite-size charge corrections, 30 runs: 2 to 4 s each on 4 vCPUs (AMD EPYC), summing to 72 s.", "Its runs, timed or not, include those on the perfect crystal, and any on an element, but not those behind its hull of competing phases."]}}